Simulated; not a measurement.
{"formula": "CuSi2P3", "space_group": "Cc", "property": "point defect", "of": {"defect": "Cu vacancy"}, "method": {"name": "r²SCAN supercell at one k-point, searched from several starting structures in PBEsol, corrected for its size, and set against HSE06's band edges", "program": "VASP 6.6.1, with our DFT code for the band edges and the permittivity, and pydefect 0.10.1 for the correction", "known_error": "This sort of defect wasn't checked systematically, but donors' levels deeper than 0.1 eV were 0.4 eV from measured ones on average, and anion vacancies' 0.6 eV; formation energies were 0.5 eV off for Schottky and Frenkel pairs, nearly all in halides, and a like calculation of neutral oxygen vacancies was 0.8 eV off."}, "caution": "Some of these results are doubtful; see the notes after them.", "structure": {"cell": {"a": 6.383, "b": 11.104, "c": 6.389, "beta": 109.06}, "sites": [["Cu", "4a", 0, 0.0859, 0], ["Si", "4a", 0.0054, 0.249, 0.497], ["Si", "4a", 0.4834, 0.0824, 0.4958], ["P", "4a", 0.1176, 0.0832, 0.3729], ["P", "4a", 0.1245, 0.2526, 0.8769], ["P", "4a", 0.1267, 0.4183, 0.374]], "relaxed_in": "r²SCAN", "starting_structure": "a calculated one from the Alexandria database"}, "values": {"host_band_gap_eV": 0.98, "stable_charges": [0, -1], "transition_levels": [{"charges": "0/-1", "above_valence_band_eV": 0.05, "below_conduction_band_eV": 0.93, "kind": "shallow acceptor"}], "formation_energy_with_fermi_level_at_valence_band_top_eV": {"0": 1.08, "-1": 1.13}, "formation_energy_with_fermi_level_in_mid_gap_eV": 0.64, "growth_for_these_energies": {"favours_the_defect": "most", "chemical_potentials_from_elements_at_0_K_eV": {"Cu": -0.81}, "in_equilibrium_with": ["solid SiP from the Materials Project", "solid SiP₂ from the Materials Project"]}, "opposite_growth": {"chemical_potentials_from_elements_at_0_K_eV": {"Cu": -0.02}, "in_equilibrium_with": ["solid Cu₄Si from our own calculations", "solid Cu₂P from Alexandria"], "adds_to_formation_energy_eV": 0.79}}, "ground_state": {"method": "r²SCAN", "program": "our DFT code", "energy_above_hull_meV_per_atom": 0, "magnetic_order": "none"}, "notes_on_the_results": {"notes": ["Charges from +1 to −1 were calculated, in a supercell of 48 atoms whose images lie 9.8 Å apart. There, at one mean-value k-point, away from Γ, VASP relaxed six defect structures with PBEsol, and then, with r²SCAN, the best at each charge that the defect held. A relaxation stops, often at its first step in the second functional, once it is predicted to gain under 4 meV more in the first or 8 meV in the second, and that gain is counted. One that runs out of steps may have up to 50 meV left. The size correction (after Kumagai and Oba) uses a static permittivity of 12.4 to 13.1 by axis, from our DFT code's perturbation theory with r²SCAN. That functional gives this crystal a direct gap of only 0.52 eV, so the permittivity is a rough one, from a coarse k-mesh that avoids the points of high symmetry.", "Aligned by the mean electrostatic potential, HSE06's valence-band top lies 0.39 eV below r²SCAN's, and its conduction-band bottom 0.06 eV above r²SCAN's, whose gap is 0.52 eV with the supercell's settings. Unless it is said below, a deep level stays put while those edges move, so its depth changes by that edge's shift.", "The level (0/−1) is shallow: no deeper state of its hole was found by a search that began in PBEsol, and a hydrogen-like model with a calculated band mass of 0.55 free-electron masses binds it by roughly 0.046 eV.", "At a charge of −1, its 4 nearest P (at first 2.26 Å away) move about 0.1 Å inwards.", "The remaining notes are on the crystal's structure and ground state.", "At its size, the gap in r²SCAN is typically 20 to 40% too narrow, by our tests, and can be under half the real one."]}, "run_times": {"this_property": ["Our DFT code, r²SCAN single point (12 atoms, 36 k-points): 8 s on 4 vCPUs (AMD EPYC).", "Our DFT code, HSE06 single point with band energies (12 atoms, 80 k-points, bands at 4 k-points): 1.9 min on 16 vCPUs (AMD EPYC).", "Our DFT code, r²SCAN single point with band energies (12 atoms, 100 k-points, bands at 4 k-points): 13 s on 4 vCPUs (AMD EPYC).", "Our DFT code, r²SCAN DFPT permittivity and Born charges with their ground state (12 atoms, 36 k-points): 66 s on 16 vCPUs (AMD EPYC).", "Our DFT code, r²SCAN DFPT Γ-point phonons with their ground state (12 atoms, 36 k-points): 7.7 min on 16 vCPUs (AMD EPYC).", "pydefect, finite-size charge corrections, 5 runs: 2 s each on 4 vCPUs (AMD EPYC), summing to 10 s.", "Its runs, timed or not, include those on the perfect crystal, and any on an element, but not those behind its hull of competing phases."]}}